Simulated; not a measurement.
{"film": "amorphous In–Zn oxide (In:Zn = 1:2)", "defect": "one or two trapped holes", "method": "Plane-wave PAW DFT in our DFT code, at the one k-point (¼, ¼, ¼) and at the film's own fixed lattice. r²SCAN found the structures, with the middle of a smooth cutoff at 330 eV in the searches and then at 540 eV. HSE06, DD-PBE0 and HISS are single points at those structures, at 510 eV. DD-PBE0 has 1/ε∞ = 0.249 of exact exchange, by the film's calculated ε∞, and HISS is a double range-separated hybrid. An even number of electrons was relaxed without spin, and then tested for a lower magnetic state in r²SCAN, but not in the hybrids. \"HSE06, relaxed\" is no single point, but has each structure converged again in HSE06. At each charge DFT relaxed starting structures about the site. Where a first round of those gave a form of the wanted sort, with an even number of electrons, a learned potential proposed more. The lowest form of that sort was taken, which needn't be the lowest in the cell. Where hops were searched, it then settled, step by step, into any lower minimum that it reaches with its charge kept, either over less than 0.2 eV or, if that minimum is no hop away, by a way no higher than its lowest hop. The film wasn't annealed about it. No atom comes or goes, and charge 0 is the perfect film. At +2 two O are bonded, as a peroxide. The first starts lay within about 3.5 Å of the chosen O, and were followed wherever they relaxed to. At +1 one hole is trapped, within 4.2 Å of the chosen O, and may lie on other atoms. A single hole counts as trapped if two atoms have at least 0.45 of its spin in r²SCAN, by Hirshfeld's moments. r²SCAN tends to spread a hole, and to distort the film too little about it. It may find none where a hybrid would, and the hybrids' single points may bind one too weakly. That, or a missed form, would make the correlation energy U too low. So a hole was also relaxed in HSE06 directly, with the metals pushed back from one O near the defect, and the spin set there. It began from r²SCAN's lowest minimum, or from the form with no hole, and r²SCAN's starts may include its result. In \"HSE06, relaxed\", levels and comparisons between sites take the lower of the two forms, unless that hole went over 4.2 Å away. Where it's over 0.1 eV the lower, those comparisons leave out the other methods' values that involve this charge, as a film's means always do. They leave out those values in every method where HSE06's hole didn't stay at the defect, and r²SCAN's lies over 0.2 eV above one that spread or went elsewhere. A formation energy has the Fermi level at the same method's conduction edge and has Kumagai and Oba's correction for a charge's images. A level (q/q′) is the Fermi level at which those charges' lowest forms tie. Unless they say otherwise, levels are counted from the same method's conduction edge in the perfect cell, with its atoms at rest, so a positive one is in the band. The valence edge is that cell's highest filled level, and a level under it means that the holes would rather be in the band. Two charges' forms may lie at different places, and what is calculated from both then includes the energy of that move. A site that has no such form, as one that traps nothing, has no value. Two sites that lead to one form count once. Each quantity is over the sites that have it in all the methods shown, if there are at least four, and a method that lacks over a fifth of its sites isn't shown. Any groups are by the metals about the defect's anion, or for a level or a filling about the O that was taken out.", "film's_making": "The film is modelled by 7 cubic, periodic and stoichiometric cells of 156 atoms, with no surface and no hydrogen of their own. A learned potential cooled each from a melt, at 10 K/ps from 1,900 to 700 K, at no pressure. 1 more of this film's cells was dropped for beginning to crystallise. r²SCAN relaxed the cells to zero pressure, though a cube keeps a shear stress of about 1 GPa, and aged them: it put a vacancy (neutral, and +2) or a proton at each O, or a hydride beside each metal atom, relaxed, undid that and relaxed again, and kept any form that was over 0.04 eV lower with no O–O or metal–metal bond. A wider search can still find lower ones. A sputtered or ALD film isn't made so, and its structure may differ.", "known_errors": {"levels": "At 30 sites of ten such defects in three compositions, r²SCAN's search was repeated with up to twice the starts and other random shakes. Of their 55 forms, 51 kept their energy within 0.05 eV. The other four differed by 0.3 to 0.5 eV (20 to 35% of r²SCAN's mean gap), two each way, so a search can miss a lower form. In cells four times as large, relaxed again in r²SCAN at the lower cutoff and with no new search, 55 formation energies moved by 0.13 eV, and 39 levels by 0.12 (root mean squares; both about 9% of that gap). Those of charged added O, of two holes and of two trapped electrons moved by up to 0.5. One lone hole spread further there. At the same structures, 16 r²SCAN levels differed in VASP by 0.04 eV, and 47 formation energies by 0.08 (root mean squares; 3 and 6% of that gap). From each method's conduction edge, 27 two-electron levels of added O, and of N, F or Cl in an O's place, lay on average 0.60 eV higher in r²SCAN than in the RPA with G₀W₀'s edge, and 0.42 higher in HSE06 (20 and 14% of G₀W₀'s gap). DD-PBE0's and HISS's differed from the RPA's by 2 and 4% of it (root mean squares)."}, "lab_check": {"levels": "No energy or level of this defect in an amorphous film was compared with a measurement, so those and their trends with composition are unchecked. We found no sound measured energy of a peroxide of In, Ga or Zn. In crystals, the enthalpies of making Li₂O₂, SrO₂ and BaO₂ from their metals' oxides and O₂ were compared with measured ones, at 298 K and with r²SCAN's harmonic modes. HSE06's were too high by 0.29 eV for each added O (a root mean square; 49% of their size), which misses our bar of 0.2 eV, DD-PBE0's by 49%, HISS's by 41% and r²SCAN's by 27%. HSE06's changes between metals were off by 17% of the measured changes, within our bar of 50%. In crystalline β-Ga₂O₃ a spin resonance is put down to a hole that traps itself on one O, though that is disputed. r²SCAN's search found none there, which is a miss. HSE06's direct relaxation was added after that, and so doesn't count, but traps one, with its level 0.14 eV (3% of the gap) over the valence edge. HSE06's gap of amorphous InGaZnO₄ is 21% under measured ones, and DD-PBE0's and HISS's are 8 to 9% over."}, "density_g/cm³": 6.17, "sites": "7 in 7 cells, each an O that was chosen for having the largest share of its cell's highest filled level in r²SCAN", "of_which_are_in_a_lower_form_of_their_cell,_to_which_the_defect_led,_and_needn't_be_typical": 2, "mean_gap_eV": {"r²SCAN": 0.95, "HSE06": 2.05, "DD-PBE0": 2.72, "HISS": 2.94, "HSE06, relaxed": 2.11}, "sites_with_a_form_from_r²SCAN's_search,_by_charge": {"+2": 7, "+1": 5}, "the level (+2/0) from the conduction edge, in eV": {"sites": 7, "mean": {"r²SCAN": -1.18, "HSE06": -1.38, "DD-PBE0": -1.68, "HISS": -1.87, "HSE06, relaxed": -1.4}, "standard_deviation": {"r²SCAN": 0.14, "HSE06": 0.15, "DD-PBE0": 0.15, "HISS": 0.18, "HSE06, relaxed": 0.16}, "least": {"r²SCAN": -1.42, "HSE06": -1.66, "DD-PBE0": -1.97, "HISS": -2.2, "HSE06, relaxed": -1.68}, "most": {"r²SCAN": -1.04, "HSE06": -1.23, "DD-PBE0": -1.53, "HISS": -1.65, "HSE06, relaxed": -1.22}}, "the level (+2/+1) from the conduction edge, in eV": {"sites": 7, "mean": {"HSE06, relaxed": -1.07}, "standard_deviation": {"HSE06, relaxed": 0.17}, "least": {"HSE06, relaxed": -1.26}, "most": {"HSE06, relaxed": -0.88}}, "the level (+1/0) from the conduction edge, in eV": {"sites": 7, "mean": {"HSE06, relaxed": -1.72}, "standard_deviation": {"HSE06, relaxed": 0.22}, "least": {"HSE06, relaxed": -2.1}, "most": {"HSE06, relaxed": -1.47}}, "the level (+2/0) over the valence edge, in eV": {"sites": 7, "mean": {"r²SCAN": -0.23, "HSE06": 0.67, "DD-PBE0": 1.04, "HISS": 1.07, "HSE06, relaxed": 0.71}, "standard_deviation": {"r²SCAN": 0.1, "HSE06": 0.09, "DD-PBE0": 0.09, "HISS": 0.12, "HSE06, relaxed": 0.11}, "least": {"r²SCAN": -0.39, "HSE06": 0.57, "DD-PBE0": 0.95, "HISS": 0.92, "HSE06, relaxed": 0.59}, "most": {"r²SCAN": -0.1, "HSE06": 0.82, "DD-PBE0": 1.2, "HISS": 1.3, "HSE06, relaxed": 0.88}}, "the level (+2/+1) over the valence edge, in eV": {"sites": 7, "mean": {"HSE06, relaxed": 1.04}, "standard_deviation": {"HSE06, relaxed": 0.14}, "least": {"HSE06, relaxed": 0.82}, "most": {"HSE06, relaxed": 1.22}}, "the level (+1/0) over the valence edge, in eV": {"sites": 7, "mean": {"HSE06, relaxed": 0.38}, "standard_deviation": {"HSE06, relaxed": 0.17}, "least": {"HSE06, relaxed": 0.17}, "most": {"HSE06, relaxed": 0.6}}, "the correlation energy U, which is the second electron's level less the first's, in eV": {"sites": 7, "mean": {"HSE06, relaxed": -0.66}, "standard_deviation": {"HSE06, relaxed": 0.23}, "least": {"HSE06, relaxed": -0.88}, "most": {"HSE06, relaxed": -0.32}}, "the formation energy at charge +2, in eV": {"sites": 7, "mean": {"r²SCAN": 2.37, "HSE06": 2.76, "DD-PBE0": 3.36, "HISS": 3.73, "HSE06, relaxed": 2.79}, "standard_deviation": {"r²SCAN": 0.27, "HSE06": 0.3, "DD-PBE0": 0.31, "HISS": 0.36, "HSE06, relaxed": 0.31}, "least": {"r²SCAN": 2.08, "HSE06": 2.46, "DD-PBE0": 3.06, "HISS": 3.3, "HSE06, relaxed": 2.43}, "most": {"r²SCAN": 2.83, "HSE06": 3.33, "DD-PBE0": 3.94, "HISS": 4.41, "HSE06, relaxed": 3.36}}, "the formation energy at charge +1, in eV": {"sites": 7, "mean": {"HSE06, relaxed": 1.72}, "standard_deviation": {"HSE06, relaxed": 0.22}, "least": {"HSE06, relaxed": 1.47}, "most": {"HSE06, relaxed": 2.1}}}